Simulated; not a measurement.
{"about": "The threshold displacement energy is the least kinetic energy that one atom of a crystal has to be given for a defect to be left behind. It decides which ions and electrons damage the crystal in plasma etching, ion implantation and electron microscopy, and it depends strongly on the direction of the kick.", "case": "Si, bonded to 4 N, in Si3N4 (β-Si₃N₄ structure), kicked in one direction (random direction 4, along [0.18 −0.36 0.18 −1], 49° from pointing at a bonded neighbour)", "series": ["Displacing Si, bonded to 4 N, in Si3N4 (β-Si₃N₄ structure), as the kick's direction (indexed in hexagonal axes) changes", "Displacing an atom A, bonded to 4 X, in crystals A3X4 of the β-Si₃N₄ structure, with the kick's direction fixed (random direction 4, along [0.18 −0.36 0.18 −1], 49° from pointing at a bonded neighbour), as the crystal changes"], "method": "Born–Oppenheimer molecular dynamics in r²SCAN, in VASP (plane waves to 400 eV, the PAW files Si_GW, N_GW_new, the Γ point alone, no spin, and Gaussian smearing of 0.1 eV), in a cell of 182 atoms at the lattice constants of r²SCAN. One atom of the relaxed crystal is given the kick, and our own velocity Verlet integrator moves the atoms on VASP's forces. Friction on the half of the atoms that lie farthest from the kick stands in for the rest of the crystal. A trajectory ends once every atom is back on a site of its own element, though not necessarily its first one, or once the damage has stopped changing. What is left is then relaxed, and counts as damage if an atom is still out of place and the cell lies over 0.5 eV above the perfect one. The kick is raised in strides of 20%, or more while no atom gets far, and the first stride that leaves damage is halved. Where an atom first went over 1.8 bonds and came back, at under two thirds of the threshold, the kicks 9.5% on either side are tried too.", "limits": "The nuclei are classical and start at rest, with no thermal or zero-point motion, which would blur the threshold. The electrons stay in their lowest state without spin, so excited states and doping play no part. The cell as a whole is neutral, though a vacancy and an interstitial in it can take opposite charges. Damage counts as lasting if it's still there at the end, however small the barrier to its healing, so much of it may not survive at room temperature. A stronger kick doesn't always leave more damage, and a narrow window of damage can be missed between the kicks that were tried, or below them.", "tests_of_the_method": "The cell's size, the friction and the rules for ending a trajectory were tested without DFT, on 180 thresholds in eight classical models of Si, diamond, SiC, GaN, CdTe, quartz and MgO, against longer runs in cells of about 4,000 atoms with no friction, and with the damage relaxed in both. Of the thresholds for any damage, 60% were the same and 86% within 20%, but 8% differed by over a factor of 1.5, and those for a vacancy and an interstitial did about as well. In the same models a search in steps of 9.5% found a lower window of damage in a tenth of the cases, a median 30% lower. The PAW files' errors at short range are from two free atoms' energy in r²SCAN, in VASP at 400 eV, less that with all electrons, in PySCF. Of 24 relaxed vacancy–interstitial pairs that were drawn at random (in Al2O3, AlN, GaAs, Ge, MgO, Si3N4, SiC, SiGe, SiO2), and run for 0.5 ps at about 250 K, 24 lasted. ", "lab_check": "In crystals of this sort these thresholds haven't been checked against measurements. In oxides, the same method's least thresholds for O came out 60% and 72% under two measured ones.", "crystal_in_r²SCAN": {"name": "Si3N4 (β-Si₃N₄ structure)", "axes_in_which_directions_are_indexed_Å": {"a": [7.602, 0.0, 0.0], "b": [-3.801, 6.584, 0.0], "c": [0.0, 0.0, 2.905]}, "volume_per_atom_Å³": 10.39, "masses_Da": {"Si": 28.08, "N": 14.01}, "shortest_distance_between_the_supercell's_images_Å": 13.2, "the_struck_atom's_bonds_Å": {"N": [1.73, 1.73, 1.74, 1.74]}, "the_struck_atom's_Bader_charge": 3.08, "mean_Bader_charges": {"Si": 3.08, "N": -2.31}}, "direction": {"name": "random direction 4, along [0.18 −0.36 0.18 −1], 49° from pointing at a bonded neighbour", "unit_vector": [0.414, -0.707, -0.573], "atoms_near_its_line": [{"element": "N", "ahead_Å": 0.81, "aside_Å": 1.54}, {"element": "N", "ahead_Å": 1.14, "aside_Å": 1.3}, {"element": "N", "ahead_Å": 3.94, "aside_Å": 1.58}, {"element": "N", "ahead_Å": 3.96, "aside_Å": 1.28}, {"element": "Si", "ahead_Å": 4.1, "aside_Å": 0.76}]}, "threshold_displacement_energy_in_r²SCAN": {"for_any_lasting_damage": {"eV": 64.5, "between_eV": [61.6, 67.5]}, "for_a_vacancy_and_an_interstitial": {"eV": 64.5, "between_eV": [61.6, 67.5]}, "about": "Each is the middle of the two kicks that it lies between. The second needs an empty site: one that is left over when as many sites as possible are each given an atom of their own, within 0.8 of their shortest bond, or 0.65 for an atom of another element that has a nearer site. The second is usually sought up to three times the first, or 153 eV. The first also counts switched bonds and swapped atoms, if they cost over 0.5 eV. Either counts damage among any of the crystal's elements, and not only the struck one."}, "kicks_tried_in_r²SCAN": [{"kick_eV": 11.9, "outcome": "no damage: the crystal healed", "farthest_move_of_the_struck_atom_Å": 1.39, "most_kinetic_energy_of_another_atom_eV": 1.2, "fs": 111, "steps": 39, "drift_in_energy_as_percent_of_the_kick": 0.9}, {"kick_eV": 14.3, "outcome": "no damage: the crystal healed", "farthest_move_of_the_struck_atom_Å": 1.67, "most_kinetic_energy_of_another_atom_eV": 2.3, "fs": 111, "steps": 44, "drift_in_energy_as_percent_of_the_kick": 0.6}, {"kick_eV": 17.2, "outcome": "no damage: the crystal healed", "farthest_move_of_the_struck_atom_Å": 2.01, "most_kinetic_energy_of_another_atom_eV": 1.9, "fs": 129, "steps": 50, "drift_in_energy_as_percent_of_the_kick": 1.6}, {"kick_eV": 20.6, "outcome": "no damage: the crystal healed", "farthest_move_of_the_struck_atom_Å": 2.33, "most_kinetic_energy_of_another_atom_eV": 1.7, "fs": 136, "steps": 55, "drift_in_energy_as_percent_of_the_kick": 1.3}, {"kick_eV": 24.8, "outcome": "no damage: the crystal healed", "farthest_move_of_the_struck_atom_Å": 2.6, "most_kinetic_energy_of_another_atom_eV": 1.7, "fs": 140, "steps": 60, "drift_in_energy_as_percent_of_the_kick": 1.0}, {"kick_eV": 29.7, "outcome": "no damage: the crystal healed", "farthest_move_of_the_struck_atom_Å": 2.81, "most_kinetic_energy_of_another_atom_eV": 1.9, "fs": 136, "steps": 63, "drift_in_energy_as_percent_of_the_kick": 0.8}, {"kick_eV": 35.7, "outcome": "no damage: the crystal healed", "farthest_move_of_the_struck_atom_Å": 2.97, "most_kinetic_energy_of_another_atom_eV": 3.0, "fs": 159, "steps": 79, "drift_in_energy_as_percent_of_the_kick": 0.4}, {"kick_eV": 39.1, "outcome": "no damage: the crystal healed", "farthest_move_of_the_struck_atom_Å": 3.05, "most_kinetic_energy_of_another_atom_eV": 3.9, "fs": 180, "steps": 89, "drift_in_energy_as_percent_of_the_kick": -0.5}, {"kick_eV": 42.8, "outcome": "no damage: the crystal healed", "farthest_move_of_the_struck_atom_Å": 3.13, "most_kinetic_energy_of_another_atom_eV": 5.0, "fs": 201, "steps": 104, "drift_in_energy_as_percent_of_the_kick": -0.1}, {"kick_eV": 46.9, "outcome": "no damage: the crystal healed", "farthest_move_of_the_struck_atom_Å": 3.2, "most_kinetic_energy_of_another_atom_eV": 6.2, "fs": 223, "steps": 117, "drift_in_energy_as_percent_of_the_kick": -0.5}, {"kick_eV": 51.4, "outcome": "no damage: the crystal healed", "farthest_move_of_the_struck_atom_Å": 3.28, "most_kinetic_energy_of_another_atom_eV": 7.8, "fs": 227, "steps": 124, "drift_in_energy_as_percent_of_the_kick": 0.1}, {"kick_eV": 61.6, "outcome": "no damage: the crystal healed", "farthest_move_of_the_struck_atom_Å": 3.55, "most_kinetic_energy_of_another_atom_eV": 11.4, "fs": 261, "steps": 152, "drift_in_energy_as_percent_of_the_kick": 0.0}, {"kick_eV": 67.5, "outcome": "damage (empty sites: 1 Si; atoms between sites or sharing one: 2 Si)", "farthest_move_of_the_struck_atom_Å": 4.55, "most_kinetic_energy_of_another_atom_eV": 13.4, "stored_energy_eV": 9.49, "fs": 388, "steps": 198, "drift_in_energy_as_percent_of_the_kick": 0.0}, {"kick_eV": 74.0, "outcome": "damage (empty sites: 1 Si; atoms between sites or sharing one: 2 Si)", "farthest_move_of_the_struck_atom_Å": 5.16, "most_kinetic_energy_of_another_atom_eV": 15.9, "stored_energy_eV": 12.15, "fs": 421, "steps": 219, "drift_in_energy_as_percent_of_the_kick": 0.1}], "course_of_the_weakest_damaging_kick_in_r²SCAN": {"kick_eV": 67.5, "columns": ["fs", "the struck atom's distance from its site, Å", "its kinetic energy, eV", "the cell's potential energy, eV"], "rows": [[3.67, 0.77, 59.4, 7.7], [5.3, 1.09, 55.56, 10.37], [7.56, 1.53, 52.85, 11.72], [11.1, 2.19, 47.16, 16.8], [16.17, 3.0, 26.2, 32.77], [24.57, 3.54, 3.43, 32.67], [36.44, 3.73, 0.74, 42.83], [55.31, 3.93, 0.12, 46.25], [82.74, 3.95, 0.07, 40.84], [122.69, 3.98, 2.01, 37.01], [184.51, 4.03, 0.68, 32.97], [277.1, 4.46, 0.08, 24.37]], "highest_potential_energy": {"eV": 48.8, "as_percent_of_the_kick": 72, "fs": 69.8, "the_struck_atom's_distance_from_its_site_Å": 3.96}, "most_kinetic_energy_of_another_atom": {"element": "Si", "eV": 13.44, "fs": 20.1}, "closest_approaches_Å": {"N–N": 1.8, "N–Si": 1.25, "Si–Si": 1.45}, "error_of_the_PAW_files_for_two_free_atoms_that_close_as_percent_of_the_kick": {"N–Si": 0.0, "Si–Si": 0.2}}, "what_it_leaves_in_r²SCAN": {"kick_eV": 67.5, "the_struck_atom_ends": "between sites, 4.4 Å from its start", "empty_sites": [{"element": "Si", "from_the_struck_atom's_site_Å": 2.99}], "atoms_out_of_place": 2, "those_atoms": [{"atom": "the struck Si (number 0)", "moved_Å": 4.4, "nearest_site": "Si", "from_that_site_Å": 1.57, "from_the_nearest_empty_site_or_its_periodic_image_Å": 2.37, "neighbours_Å": [["N", 1.72], ["N", 1.73], ["N", 1.76], ["N", 1.92], ["Si", 2.33], ["Si", 2.58]]}, {"atom": "another Si (number 127)", "moved_Å": 1.13, "nearest_site": "Si", "from_that_site_Å": 1.13, "from_the_nearest_empty_site_or_its_periodic_image_Å": 2.92, "neighbours_Å": [["N", 1.65], ["N", 1.68], ["N", 1.78], ["N", 1.79], ["Si", 2.33], ["Si", 2.39]]}], "atoms_that_took_a_like_atom's_site": 1, "stored_energy_eV": 9.49, "stored_as_percent_of_the_kick": 14}, "energies_by_method": {"about": "Single points in VASP, without spin, on the r²SCAN structures from the kick of 67.5 eV, each less the perfect cell's energy in the same method. They show how far the methods agree on the energies behind the threshold, and aren't thresholds themselves.", "potential_energy_of_its_highest_frame": {"r²SCAN": {"eV": 48.8}, "PBEsol": {"eV": 45.48, "percent_over_r²SCAN": -6.8}, "RPBE": {"eV": 46.22, "percent_over_r²SCAN": -5.3}, "HSE06": {"eV": 49.11, "percent_over_r²SCAN": 0.6}, "with_other_settings": {"r²SCAN on four k-points": {"eV": 48.79, "percent_over_r²SCAN": 0.0}}, "the_methods_agree_on_its_sign": true}, "energy_stored_in_the_relaxed_damage": {"r²SCAN": {"eV": 9.49}, "PBEsol": {"eV": 9.0, "percent_over_r²SCAN": -5.2}, "RPBE": {"eV": 9.07, "percent_over_r²SCAN": -4.4}, "HSE06": {"eV": 9.5, "percent_over_r²SCAN": 0.1}, "with_other_settings": {"r²SCAN on four k-points": {"eV": 9.49, "percent_over_r²SCAN": 0.0}}, "the_methods_agree_on_its_sign": true}, "spin": "In r²SCAN, a start from parallel moments on the atoms around the damage finds no lower state with spin."}, "projectiles_from_r²SCAN's_threshold_for_any_damage": {"about": "The least energy with which each could hand a free atom of this element 64.5 eV, in one head-on collision. These aren't a real ion's thresholds: it loses energy on its way in and pushes on several atoms at once, but in a compound can hand on more by way of another element's atom.", "ions_eV": {"H": 482.0, "He": 148.0, "B": 80.4, "F": 67.0, "Ar": 66.5, "As": 81.3, "Xe": 111.0}, "electron_keV": 540.0}, "structures": {"about": "Lengths are in Å, positions are Cartesian, and atoms are counted from 0.", "primitive_cell": {"symbols": ["Si", "Si", "Si", "Si", "Si", "Si", "N", "N", "N", "N", "N", "N", "N", "N"], "cell": [[7.6021, 0.0, 0.0], [-3.8011, 6.5836, 0.0], [0.0, 0.0, 2.9051]], "positions": [[-1.592, 5.0628, 2.1788], [5.3931, 1.5208, 0.7263], [3.5885, 3.9102, 0.7263], [0.2125, 2.6735, 2.1788], [1.3795, 5.431, 2.1788], [2.4215, 1.1527, 0.7263], [0.0, 4.3891, 2.1788], [3.8011, 2.1945, 0.7263], [2.3935, 0.2036, 2.1788], [1.4075, 6.38, 0.7263], [-2.428, 4.6126, 0.7263], [6.229, 1.9711, 2.1788], [2.7806, 4.409, 2.1788], [1.0204, 2.1746, 0.7263]]}, "struck_atom_of_the_primitive_cell": 0, "supercell_in_primitive_vectors": [[2, 1, 0], [1, -1, 1], [1, 0, -4]], "struck_atom_of_the_supercell": {"number": 0, "starts_at": [-1.592, 5.063, 2.179]}, "supercell_after_the_kick_of_67.5_eV": {"symbols": ["Si", "Si", "Si", "Si", "Si", "Si", "N", "N", "N", "N", "N", "N", "N", "N", "Si", "Si", "Si", "Si", "Si", "Si", "N", "N", "N", "N", "N", "N", "N", "N", "Si", "Si", "Si", "Si", "Si", "Si", "N", "N", "N", "N", "N", "N", "N", "N", "Si", "Si", "Si", "Si", "Si", "Si", "N", "N", "N", "N", "N", "N", "N", "N", "Si", "Si", "Si", "Si", "Si", "Si", "N", "N", "N", "N", "N", "N", "N", "N", "Si", "Si", "Si", "Si", "Si", "Si", "N", "N", "N", "N", "N", "N", "N", "N", "Si", "Si", "Si", "Si", "Si", "Si", "N", "N", "N", "N", "N", "N", "N", "N", "Si", "Si", "Si", "Si", "Si", "Si", "N", "N", "N", "N", "N", "N", "N", "N", "Si", "Si", "Si", "Si", "Si", "Si", "N", "N", "N", "N", "N", "N", "N", "N", "Si", "Si", "Si", "Si", "Si", "Si", "N", "N", "N", "N", "N", "N", "N", "N", "Si", "Si", "Si", "Si", "Si", "Si", "N", "N", "N", "N", "N", "N", "N", "N", "Si", "Si", "Si", "Si", "Si", "Si", "N", "N", "N", "N", "N", "N", "N", "N", "Si", "Si", "Si", "Si", "Si", "Si", "N", "N", "N", "N", "N", "N", "N", "N"], "cell": [[11.4032, 6.5836, 0.0], [11.4032, -6.5836, 2.9051], [7.6021, 0.0, -11.6204]], "positions": [[-0.74, 0.96, 0.85], [5.35, 1.56, 0.71], [3.58, 3.92, 0.75], [-1.5, 5.09, 2.25], [1.33, 5.38, 2.18], [2.43, 1.05, 0.72], [-0.02, 4.48, 2.09], [3.73, 2.2, 0.72], [2.43, 0.16, 2.19], [1.47, 6.37, 0.71], [-2.44, 4.42, 0.72], [6.22, 1.99, 2.16], [2.81, 4.45, 2.17], [0.81, 1.66, 0.52], [6.03, 5.04, -6.53], [12.99, 1.55, -7.99], [11.17, 3.9, -8.0], [7.85, 2.65, -6.63], [8.98, 5.42, -6.54], [9.98, 1.19, -7.97], [7.61, 4.39, -6.51], [11.42, 2.2, -8.0], [10.07, 0.17, -6.52], [9.03, 6.38, -7.98], [5.17, 4.62, -7.98], [13.83, 1.97, -6.53], [10.41, 4.44, -6.54], [8.66, 2.12, -7.93], [6.02, 5.07, -3.62], [12.98, 1.54, -5.08], [11.19, 3.92, -5.11], [7.82, 2.67, -3.65], [9.01, 5.43, -3.63], [10.0, 1.16, -5.1], [7.62, 4.4, -3.59], [11.39, 2.21, -5.08], [9.98, 0.2, -3.63], [9.02, 6.38, -5.07], [5.18, 4.62, -5.07], [13.83, 1.97, -3.62], [10.4, 4.4, -3.64], [8.6, 2.17, -5.08], [6.04, 5.07, -0.72], [13.0, 1.5, -2.18], [11.22, 3.86, -2.22], [7.82, 2.68, -0.73], [9.08, 5.37, -0.73], [10.01, 1.14, -2.18], [7.64, 4.42, -0.69], [11.41, 2.15, -2.19], [9.97, 0.19, -0.72], [9.08, 6.38, -2.15], [5.18, 4.63, -2.16], [13.83, 1.95, -0.72], [10.42, 4.3, -0.76], [8.61, 2.17, -2.17], [6.02, 5.08, 2.17], [13.0, 1.49, 0.73], [11.2, 3.85, 0.72], [7.8, 2.69, 2.17], [9.06, 5.38, 2.19], [10.0, 1.13, 0.73], [7.63, 4.43, 2.14], [11.4, 2.14, 0.73], [9.94, 0.18, 2.21], [9.45, 6.27, 0.72], [5.18, 4.62, 0.72], [13.81, 1.98, 2.17], [10.41, 4.31, 2.2], [8.62, 2.17, 0.73], [13.61, 5.07, -6.56], [20.6, 1.49, -7.98], [18.81, 3.86, -7.96], [15.41, 2.69, -6.53], [16.61, 5.43, -6.54], [17.59, 1.16, -7.97], [15.21, 4.41, -6.55], [19.0, 2.15, -7.97], [17.43, 0.24, -6.53], [16.67, 6.37, -8.01], [12.79, 4.62, -8.01], [21.41, 1.97, -6.53], [17.98, 4.38, -6.53], [16.21, 2.2, -8.0], [13.62, 5.06, -3.65], [20.58, 1.5, -5.08], [18.79, 3.89, -5.08], [15.41, 2.68, -3.62], [16.6, 5.44, -3.65], [17.59, 1.16, -5.08], [15.21, 4.4, -3.63], [18.99, 2.17, -5.08], [17.58, 0.2, -3.63], [16.63, 6.39, -5.1], [12.79, 4.61, -5.1], [21.42, 1.98, -3.62], [17.99, 4.4, -3.63], [16.22, 2.21, -5.07], [13.63, 5.02, -0.75], [20.59, 1.52, -2.17], [18.79, 3.91, -2.18], [15.42, 2.65, -0.72], [16.57, 5.44, -0.74], [17.63, 1.15, -2.18], [15.22, 4.36, -0.72], [19.0, 2.19, -2.16], [17.61, 0.21, -0.71], [16.64, 6.38, -2.19], [12.79, 4.59, -2.2], [21.42, 1.97, -0.69], [17.99, 4.43, -0.73], [16.22, 2.17, -2.18], [13.59, 5.05, 2.19], [20.57, 1.51, 0.75], [18.78, 3.94, 0.72], [15.39, 2.67, 2.18], [16.49, 5.5, 2.15], [17.62, 1.16, 0.73], [15.18, 4.38, 2.17], [19.0, 2.22, 0.77], [17.65, 0.22, 2.19], [16.56, 6.42, 0.69], [12.76, 4.62, 0.71], [21.4, 2.02, 2.3], [17.94, 4.54, 2.12], [16.22, 2.16, 0.74], [21.2, 5.07, -6.53], [28.06, 2.64, -7.93], [26.14, 4.08, -8.0], [22.99, 2.67, -6.53], [24.09, 5.5, -6.51], [25.19, 1.18, -7.99], [22.79, 4.38, -6.54], [26.43, 2.38, -8.03], [25.24, 0.23, -6.56], [24.19, 6.4, -7.99], [20.37, 4.6, -7.98], [28.89, 1.91, -6.66], [25.54, 4.53, -6.49], [23.78, 2.17, -7.99], [21.21, 5.06, -3.64], [28.2, 1.53, -5.12], [26.39, 3.94, -5.07], [23.0, 2.67, -3.64], [24.18, 5.43, -3.62], [25.23, 1.18, -5.1], [22.8, 4.39, -3.63], [26.6, 2.23, -5.12], [25.21, 0.22, -3.65], [24.18, 6.41, -5.05], [20.37, 4.6, -5.08], [29.01, 2.0, -3.67], [25.58, 4.42, -3.62], [23.82, 2.18, -5.09], [21.22, 5.05, -0.74], [28.21, 1.54, -2.21], [26.4, 3.91, -2.18], [23.02, 2.66, -0.75], [24.2, 5.41, -0.72], [25.23, 1.16, -2.2], [22.81, 4.37, -0.72], [26.6, 2.2, -2.19], [25.21, 0.2, -0.75], [24.22, 6.36, -2.16], [20.38, 4.6, -2.18], [29.03, 1.99, -0.74], [25.6, 4.39, -0.72], [23.81, 2.16, -2.19], [21.25, 5.06, 2.16], [28.21, 1.53, 0.71], [26.41, 3.9, 0.73], [23.09, 2.68, 2.13], [24.22, 5.43, 2.2], [25.26, 1.12, 0.71], [22.83, 4.37, 2.17], [26.62, 2.19, 0.71], [25.32, 0.14, 2.13], [24.23, 6.35, 0.73], [20.4, 4.58, 0.74], [29.02, 2.01, 2.17], [25.57, 4.36, 2.18], [23.83, 2.14, 0.69]]}}, "run_times": ["r²SCAN relaxation of the crystal's own cell in VASP (14 atoms): 129 s on 16 vCPUs (Intel Xeon).", "r²SCAN relaxation in VASP (182 atoms): 429 s on 32 vCPUs (AMD EPYC).", "a leg of a r²SCAN trajectory in VASP, 30 runs (182 atoms): 467 to 3,735 s each on 32 vCPUs (AMD EPYC, Intel Xeon).", "r²SCAN relaxation after a trajectory, in VASP, 2 runs (182 atoms): 585 to 718 s each on 32 vCPUs (AMD EPYC).", "single points in VASP (r²SCAN, PBEsol, RPBE), 3 runs (182 atoms): 290 to 2,126 s each on 32 vCPUs (AMD EPYC).", "single point in VASP (r²SCAN), 4 runs (182 atoms): 220 to 928 s each on 32 vCPUs (AMD EPYC, Intel Xeon).", "single points in VASP (r²SCAN, HSE06), 3 runs (182 atoms): 985 to 1,336 s each on 32 vCPUs (AMD EPYC).", "r²SCAN single point in VASP, with Bader's charges by critic2 (182 atoms): 214 s on 32 vCPUs (AMD EPYC)."]}